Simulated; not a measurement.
{"formula": "Mg5CoO6", "space_group": "C2/m", "property": "effective masses", "method": {"name": "r²SCAN+U without spin–orbit coupling or phonons, as the bare bands' conductivity masses, averaged over each edge's carriers at 300 K", "program": "The DFT code and BoltzTraP2 26.3.1"}, "notes": ["A carrier's mass is the harmonic mean over directions.", "The distance to the next band is the least at one k-point, among the states within 0.1 eV of the edge.", "The moments are held in their order, which a real crystal may have lost at 300 K. Another order, even of nearly the same energy, can halve or double a heavy mass.", "Values are capped at 50 mₑ. A heavier mass is only rough, and the interpolation's noise can make it far too light.", "These masses can depend strongly on the U, and with the same U two codes differed by a quarter in one of our tests. Real carriers in such a crystal may hop as small polarons, which are left out.", "The remaining notes are on the crystal's structure and ground state.", "In our tests on oxides, the gap in r²SCAN with a U missed measured ones by 0.5 eV on average, and was about as often too wide as too narrow.", "r²SCAN+U can choose the wrong magnetic order, or give one to a crystal that really has none."], "caution": "Some of these results are doubtful; see the notes after them.", "values": {"electron_mass_mₑ": 24, "electron_masses_by_direction_mₑ": {"along b": 16, "along a": 17, "normal to the ab plane": "over 50"}, "electron_density_of_states_mass_mₑ": 19, "effective_density_of_conduction_states_at_300_K_per_cm3": 2.1e+21, "distance_to_the_next_conduction_band_of_its_spin_eV": 1.22, "hole_mass_mₑ": 6.1, "hole_masses_by_direction_mₑ": {"at 8° from the normal to the ab plane": 4.4, "along b": 5.6, "at 8° from a": 12}, "hole_density_of_states_mass_mₑ": 10, "effective_density_of_valence_states_at_300_K_per_cm3": 8e+20, "distance_to_the_next_valence_band_of_its_spin_eV": 0.02}, "structure": {"cell": {"a": 5.159, "b": 8.944, "c": 5.165, "beta": 109.53}, "sites": [["Mg", "2a", 0, 0, 0], ["Mg", "4g", 0, 0.3346, 0], ["Mg", "4h", 0, 0.1674, 0.5], ["Co", "2d", 0, 0.5, 0.5], ["O", "4i", 0.2467, 0, 0.7537], ["O", "8j", 0.2473, 0.1688, 0.2478]], "relaxed_in": "r²SCAN+U (U = 2.3 eV on Co)", "starting_structure": "a calculated one from the Alexandria database"}, "ground_state": {"method": "r²SCAN+U", "program": "dft", "energy_above_hull_meV_per_atom": 2, "magnetic_order": "antiferromagnetic"}, "notes_on_the_results": {"notes": ["Electrons: 15.8 mₑ along b, 16.8 along a and 2000 normal to the ab plane, with a harmonic mean of 24.3. Their density-of-states mass, with all bands and valleys, is 19.1 mₑ. At the edge's own wavevector, the next band of its spin lies 1.34 eV higher. Among the states within 0.1 eV of the edge, that vertical distance falls to about 1.22 eV.", "The magnetic cell is twice as large as the crystal's primitive cell. That folds the bands, so the next band can be the same one, brought from another wavevector."], "on_the_method": {"known_error": "We have no test on magnets or on bands as narrow as its electrons' and holes', whose masses depend strongly on the functional and the U, and whose real carriers often hop as small polarons."}}, "run_times": {"this_property": ["r²SCAN+U single point with band energies, 6 runs (24 atoms, 196 k-points, spin-polarised): from 18 s (bands at 1 k-point) to 52 s (bands at 320 k-points) on 16 vCPUs (AMD EPYC), summing to 3.3 min.", "BoltzTraP2, band interpolation and Boltzmann transport (24 atoms, 10 bands, 399 irreducible k-points): 13 s on 4 vCPUs (AMD EPYC).", "Together these used 54 vCPU-minutes."]}}